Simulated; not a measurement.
{"material": "amorphous SiO₂/largely crystalline HfO₂ with an oxide layer of 75% Ge and 25% Pm", "family": "dipole layers between amorphous silica and largely crystalline hafnia", "design": {"dopant": "Ge", "codopant": "Pm", "share": 25}, "added_cations_1e14_per_cm2": {"Ge": 5.44, "Pm": 1.81}, "method": "Learned potentials made this structure. NEP89 quenched the two films, and PET-MAD relaxed them, and then, with every mass set to 25 u, melted the middle of the stack at 5000 K, held it at 3200 K for 4.5 ps, cooled it to 1400 K in 9 ps and then to 100 K, and relaxed it. r²SCAN in our DFT code at 500 eV (PAW, Γ point, dipole correction) then relaxed it for up to 12 steps, towards 0.12 eV/Å. Atoms tagged 0 stayed where the potentials put them, and those tagged 2 moved as one body. The undoped stacks' and crystalline oxides' values were calculated beforehand in our DFT code, with the same PAW files. A threshold shift is the vacuum step of a blank, which is the same stack with a layer of HfO₂, less this stack's. The learned potential is poor for open 4f shells, so it melted La in place of Pm, and only the DFT relaxation tells the two apart. There Pm is trivalent, with its 4f electrons held in the core, so their levels are left out of the gap.", "check_against_measurements": "This method missed its check: for six elements, differences between mean shifts were 0.32 V off, where 0.25 was allowed and predicting no change gives 0.44. That supports a large change's direction, and not its size. The other quantities are unchecked. No measured shift was compared for Ge. No measured shift was compared for Pm.", "limits": "There is no silicon channel, gate metal or fixed charge, and the layer was put at the interface by hand. The potentials have no explicit long-range electrostatics. PET-MAD's energies favour large dipoles more than r²SCAN's do, so it probably exaggerates differences between layers. The slab's free faces can set its gap. The melt's height is fixed by an assumed volume for each oxide, which the added thickness mostly repeats.", "note": "This is one small glass. Its step scatters from glass to glass by 0.6 to 1.2 V, depending on the layer, so only the mean of many is a prediction. A state's shares are as our DFT code divides it among the atoms, and another division would give other shares.", "caution": "Some of these results are doubtful; see the notes after them.", "zero_of_the_shifts": "The blank only adds HfO₂ to HfO₂, which should shift nothing, yet its vacuum step lies 0.26 ± 0.05 V from that of the stack with no layer, for an unknown cause. So the zero of these shifts is unsure by about that much, and those from the blank were mostly more negative than the measured ones. This layer's mean shift is negative from the blank and positive from the stack with no layer, so the calculation doesn't show which way it moves a threshold.", "threshold_shift_of_all_cells_V": {"mean": -0.128, "standard_error": 0.075, "cells": 126, "mean_from_the_stack_with_no_layer": 0.147}, "r2SCAN": {"vacuum_step_hafnia_less_silica_eV": -1.528, "slab_gap_eV": 4.08, "highest_filled_state_shares": {"O": 0.96, "Si": 0.0, "Hf": 0.02, "Ge": 0.02, "Pm": 0.0}, "lowest_empty_state_shares": {"O": 0.51, "Si": 0.01, "Hf": 0.3, "Ge": 0.18, "Pm": 0.01}, "threshold_shift_V": -0.116, "largest_force_left_eV_per_angstrom": 0.515, "dopants": {"Ge": {"effective_coordination_number": 4.11, "oxygen_bond_angstrom": 1.77, "share_of_its_oxygens_on_Si": 0.26, "share_of_its_oxygens_on_Hf": 0.61}, "Pm": {"effective_coordination_number": 6.12, "oxygen_bond_angstrom": 2.388, "share_of_its_oxygens_on_Si": 0.21, "share_of_its_oxygens_on_Hf": 0.79}}, "Si_O_Si_bridges": 43, "oxygens_on_one_Si": 10, "O_O_bonds": 0}, "structure_from_the_learned_potentials": {"cell_angstrom": [10.5, 10.5, 29.0], "elements": "O O O O O O Si Si Si O O O Si O Si Si Si Si O O O O O Si O O O Si O O Si O O O Si O O O Si O O Si O O O O O Si Si O Si O O O O O Si O O Si O Si O Si Si Si O O Si O O O O Hf Hf O Hf Hf O O Hf O O O Hf O O O O O O O Hf O Hf O O O O O Hf Hf O O O Hf Hf Hf O Hf O Hf O O O Hf O Hf O O O O O Hf O O O O O Hf O O Hf O Hf O O O Hf O O Hf Hf O Ge O O O O Pm O O Ge Ge O Ge Pm Ge O O O O Ge O O O O", "tags": "11001100000011010001100001110101101101101100000100001011100001010101011112222112122221212122212121222122211211112112121221211112221211111111221211111111111111111111111", "positions_angstrom": [[9.279, 2.541, 16.633], [3.687, 5.266, 10.899], [2.245, 6.961, 5.944], [9.739, 0.756, 5.158], [1.781, 1.575, 11.199], [5.876, 10.201, 10.548], [4.377, 3.445, 6.726], [8.325, 4.834, 6.506], [2.793, 5.748, 6.873], [3.972, 4.904, 6.093], [1.731, 2.239, 8.796], [9.006, 8.667, 5.485], [3.36, 1.274, 11.105], [3.678, 10.372, 11.872], [6.05, 4.673, 8.734], [7.048, 0.266, 11.485], [5.438, 9.182, 6.562], [8.047, 7.608, 6.282], [8.058, 1.578, 6.928], [5.897, 4.268, 12.146], [3.88, 7.879, 10.483], [2.16, 9.079, 7.695], [0.265, 2.458, 6.734], [9.608, 6.411, 8.517], [4.755, 3.789, 8.286], [6.918, 3.814, 9.769], [3.733, 4.712, 13.638], [9.889, 10.456, 10.663], [3.973, 8.956, 5.887], [8.529, 4.064, 11.749], [6.451, 1.424, 6.806], [7.057, 1.885, 11.562], [1.88, 0.313, 13.673], [10.213, 9.863, 7.365], [9.826, 4.901, 11.247], [0.445, 3.876, 10.612], [1.187, 9.284, 5.287], [5.595, 6.092, 9.358], [7.708, 2.878, 16.793], [9.506, 5.06, 7.619], [9.474, 5.988, 10.075], [4.26, 4.273, 12.116], [5.422, 9.258, 8.205], [1.712, 4.614, 7.344], [3.032, 2.526, 6.612], [6.487, 8.022, 6.156], [5.645, 2.652, 6.094], [4.042, 6.432, 9.729], [9.346, 2.083, 6.068], [3.34, 6.514, 8.185], [2.411, 8.58, 6.159], [6.914, 4.845, 7.353], [4.628, 8.342, 13.041], [8.411, 7.38, 7.891], [9.99, 1.479, 10.098], [8.314, 10.145, 10.691], [0.838, 2.369, 10.162], [0.404, 7.352, 8.288], [8.251, 6.157, 5.569], [1.647, 2.975, 7.367], [6.047, 0.08, 6.002], [3.574, 8.735, 11.852], [5.942, 1.275, 8.339], [7.082, 3.486, 11.342], [10.173, 9.781, 5.744], [5.212, 0.095, 9.146], [8.738, 3.546, 5.584], [3.824, 0.837, 9.594], [0.667, 8.96, 8.309], [6.814, 2.877, 15.493], [0.367, 9.487, 9.8], [6.806, 10.224, 12.993], [9.165, 8.63, 19.915], [2.201, 4.3, 22.31], [9.198, 4.294, 22.316], [0.449, 0.158, 22.018], [0.454, 6.883, 23.411], [0.642, 7.991, 19.652], [4.228, 1.273, 18.0], [7.452, 5.409, 22.031], [0.924, 7.904, 16.171], [7.452, 0.16, 22.025], [5.703, 5.74, 23.842], [0.433, 2.88, 21.827], [3.95, 1.63, 23.411], [2.241, 4.045, 20.162], [2.199, 0.49, 23.828], [4.101, 9.388, 18.4], [5.698, 2.928, 23.796], [3.91, 6.526, 18.188], [2.209, 8.183, 23.774], [3.968, 8.132, 21.823], [0.445, 1.632, 23.41], [2.482, 1.969, 15.622], [3.959, 6.886, 23.41], [2.799, 7.239, 15.383], [9.205, 8.181, 23.788], [0.876, 6.786, 18.017], [2.205, 5.744, 23.834], [2.192, 2.93, 23.777], [5.704, 9.545, 22.306], [3.948, 7.85, 19.758], [9.201, 0.485, 23.836], [3.953, 0.16, 22.016], [5.709, 8.182, 23.786], [7.568, 2.779, 19.693], [7.764, 7.343, 15.97], [5.704, 4.294, 22.319], [6.945, 9.653, 18.228], [2.25, 5.314, 18.509], [2.268, 1.525, 19.839], [5.642, 5.404, 18.352], [5.695, 0.485, 23.834], [0.685, 4.006, 18.094], [3.97, 2.667, 11.757], [7.448, 1.632, 23.418], [5.792, 4.045, 20.096], [9.2, 9.544, 22.309], [2.212, 9.297, 20.135], [9.207, 5.738, 23.84], [3.958, 2.881, 21.83], [2.445, 4.567, 16.245], [3.956, 5.407, 22.026], [4.014, 2.633, 19.74], [0.241, 8.725, 14.478], [4.053, 3.954, 18.228], [0.846, 1.468, 17.749], [9.191, 2.928, 23.794], [7.446, 2.878, 21.833], [2.202, 9.549, 22.303], [2.239, 6.72, 20.094], [0.45, 5.406, 22.025], [7.237, 8.107, 19.568], [5.762, 1.422, 19.967], [2.308, 0.073, 18.37], [9.197, 3.947, 20.189], [0.679, 9.331, 18.153], [6.458, 8.578, 15.188], [0.825, 3.105, 16.265], [5.724, 6.741, 19.936], [0.448, 8.131, 21.825], [7.456, 6.885, 23.418], [0.411, 2.686, 19.638], [7.458, 8.13, 21.828], [2.817, 0.316, 15.098], [9.256, 8.404, 16.569], [7.226, 1.675, 17.84], [4.586, 0.244, 14.808], [8.294, 5.907, 14.718], [4.638, 2.907, 16.002], [10.473, 3.714, 14.581], [7.121, 6.866, 17.846], [5.586, 9.469, 13.997], [3.496, 5.678, 15.257], [2.038, 8.359, 12.225], [0.971, 9.427, 13.118], [9.186, 0.152, 17.651], [5.495, 0.07, 18.777], [5.66, 9.287, 20.251], [7.296, 4.089, 17.884], [9.245, 1.47, 19.627], [2.259, 9.771, 16.35], [9.913, 5.34, 14.271], [10.27, 10.236, 12.2], [5.061, 5.327, 16.064], [10.321, 5.689, 12.576], [0.308, 6.189, 15.478]]}, "structure_after_r2SCAN": {"cell_angstrom": [10.5, 10.5, 29.0], "elements": "O O O O O O Si Si Si O O O Si O Si Si Si Si O O O O O Si O O O Si O O Si O O O Si O O O Si O O Si O O O O O Si Si O Si O O O O O Si O O Si O Si O Si Si Si O O Si O O O O Hf Hf O Hf Hf O O Hf O O O Hf O O O O O O O Hf O Hf O O O O O Hf Hf O O O Hf Hf Hf O Hf O Hf O O O Hf O Hf O O O O O Hf O O O O O Hf O O Hf O Hf O O O Hf O O Hf Hf O Ge O O O O Pm O O Ge Ge O Ge Pm Ge O O O O Ge O O O O", "tags": "11001100000011010001100001110101101101101100000100001011100001010101011112222112122221212122212121222122211211112112121221211112221211111111221211111111111111111111111", "positions_angstrom": [[9.931, 1.882, 16.257], [3.748, 5.121, 10.793], [2.245, 6.961, 5.944], [9.739, 0.756, 5.158], [1.834, 1.559, 11.211], [5.943, 10.195, 10.519], [4.377, 3.445, 6.726], [8.325, 4.834, 6.506], [2.793, 5.748, 6.873], [3.972, 4.904, 6.093], [1.731, 2.239, 8.796], [9.006, 8.667, 5.485], [3.392, 1.167, 11.063], [3.7, 10.267, 11.834], [6.05, 4.673, 8.734], [7.208, 0.174, 11.375], [5.438, 9.182, 6.562], [8.047, 7.608, 6.282], [8.058, 1.578, 6.928], [6.004, 4.152, 12.054], [3.78, 7.771, 10.52], [2.16, 9.079, 7.695], [0.265, 2.458, 6.734], [9.608, 6.411, 8.517], [4.755, 3.789, 8.286], [6.963, 3.77, 9.696], [3.856, 4.554, 13.458], [10.002, 10.384, 10.709], [3.973, 8.956, 5.887], [8.616, 3.988, 11.668], [6.451, 1.424, 6.806], [7.218, 1.789, 11.477], [2.077, 0.434, 13.696], [10.213, 9.863, 7.365], [9.878, 4.836, 11.131], [0.476, 3.852, 10.444], [1.187, 9.284, 5.287], [5.613, 6.097, 9.354], [8.347, 2.184, 16.46], [9.506, 5.06, 7.619], [9.452, 5.986, 10.06], [4.372, 4.128, 11.972], [5.422, 9.258, 8.205], [1.712, 4.614, 7.344], [3.032, 2.526, 6.612], [6.487, 8.022, 6.156], [5.645, 2.652, 6.094], [4.042, 6.375, 9.711], [9.346, 2.083, 6.068], [3.34, 6.514, 8.185], [2.411, 8.58, 6.159], [6.914, 4.845, 7.353], [4.861, 8.226, 12.909], [8.411, 7.38, 7.891], [10.045, 1.419, 10.179], [8.447, 10.015, 10.568], [0.877, 2.322, 10.16], [0.404, 7.352, 8.288], [8.251, 6.157, 5.569], [1.647, 2.975, 7.367], [6.047, 0.08, 6.002], [3.635, 8.635, 11.905], [5.942, 1.275, 8.339], [7.189, 3.386, 11.246], [10.173, 9.781, 5.744], [5.235, 0.078, 9.135], [8.738, 3.546, 5.584], [3.801, 0.719, 9.548], [0.667, 8.96, 8.309], [7.415, 2.177, 15.192], [0.504, 9.474, 9.822], [7.138, 10.033, 12.849], [9.89, 8.048, 19.691], [2.938, 3.604, 21.996], [9.935, 3.597, 22.002], [1.186, -0.538, 21.704], [1.192, 6.187, 23.097], [1.334, 7.428, 19.337], [4.976, 0.691, 17.686], [8.19, 4.712, 21.717], [1.63, 7.597, 15.982], [8.19, -0.537, 21.711], [6.441, 5.043, 23.528], [1.171, 2.184, 21.513], [4.688, 0.934, 23.097], [2.978, 3.403, 19.836], [2.936, -0.206, 23.514], [4.82, 8.793, 18.098], [6.435, 2.232, 23.481], [4.648, 5.879, 17.959], [2.947, 7.487, 23.46], [4.706, 7.436, 21.508], [1.183, 0.935, 23.096], [3.188, 1.743, 15.533], [4.696, 6.189, 23.096], [3.522, 6.937, 15.406], [9.942, 7.484, 23.474], [1.555, 6.282, 17.665], [2.942, 5.047, 23.52], [2.93, 2.234, 23.463], [6.442, 8.849, 21.992], [4.662, 7.241, 19.453], [9.938, -0.211, 23.522], [4.691, -0.537, 21.702], [6.446, 7.485, 23.472], [8.305, 2.058, 19.376], [8.21, 7.012, 15.858], [6.441, 3.598, 22.004], [7.676, 8.982, 17.867], [2.909, 4.751, 18.224], [3.013, 0.899, 19.558], [6.356, 4.764, 18.182], [6.433, -0.211, 23.519], [1.272, 3.478, 17.873], [4.114, 2.524, 11.636], [8.186, 0.935, 23.104], [6.496, 3.382, 19.809], [9.937, 8.848, 21.994], [2.943, 8.673, 19.814], [9.945, 5.042, 23.526], [4.696, 2.184, 21.515], [2.926, 4.261, 16.087], [4.694, 4.711, 21.712], [4.745, 2.014, 19.416], [0.55, 9.074, 14.871], [4.758, 3.344, 17.898], [1.528, 0.94, 17.485], [9.929, 2.232, 23.479], [8.184, 2.182, 21.518], [2.94, 8.853, 21.988], [2.908, 6.127, 19.78], [1.188, 4.71, 21.711], [7.982, 7.478, 19.282], [6.512, 0.768, 19.645], [3.048, -0.485, 18.09], [9.9, 3.272, 19.882], [1.38, 8.822, 17.866], [6.904, 8.255, 14.956], [1.398, 2.661, 16.043], [6.445, 6.112, 19.718], [1.186, 7.434, 21.511], [8.194, 6.189, 23.103], [1.118, 2.043, 19.332], [8.196, 7.433, 21.513], [3.319, 0.132, 14.874], [9.786, 7.8, 16.57], [7.974, 0.954, 17.508], [5.052, 0.077, 14.526], [8.861, 5.575, 14.729], [5.315, 2.518, 15.765], [11.016, 3.563, 14.527], [7.76, 6.197, 17.628], [5.99, 9.197, 13.847], [4.005, 5.319, 15.103], [2.164, 8.328, 12.554], [1.091, 9.527, 13.293], [9.938, -0.418, 17.239], [6.244, -0.551, 18.414], [6.408, 8.65, 19.921], [7.932, 3.372, 17.578], [9.961, 0.803, 19.278], [2.992, 9.421, 16.048], [10.438, 5.138, 14.103], [10.352, 10.136, 12.266], [5.61, 4.799, 15.692], [10.531, 5.539, 12.407], [1.089, 6.261, 14.711]]}, "notes_on_the_results": {"known_limit": "Where our DFT code holds a lanthanide's 4f shell in the core, it uses pslibrary's PAW files with an added f projector. That projector was set by agreement with VASP, so a repeat in VASP isn't wholly independent. "}, "run_times": ["melt and quench of 2 cells with the learned potential PET-MAD, 64 runs (167 atoms): 2,065 to 4,726 s each on 4 vCPUs (AMD EPYC, Intel Xeon).", "r²SCAN relaxation in our DFT code, 127 runs (167 atoms): 105 to 1,175 s each on 16 vCPUs (AMD EPYC, Intel Xeon).", "HSE06 single point in our DFT code, 4 runs (167 atoms): 451 to 855 s each on 16 vCPUs (AMD EPYC)."]}